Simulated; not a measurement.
{"formula": "Tl3AsSe3", "space_group": "R3m", "property": "relaxed structure and ground state", "method": {"name": "optB88-vdW", "program": "VASP 6.6.1", "in_general": "The crystal is relaxed with density functional theory in VASP, a plane-wave PAW code, using optB88-vdW, a nonlocal van der Waals functional, with spin. DFT starts from a learned potential's guess (PET-MAD or PET-OMat) where that lies near the starting structure, and from the starting structure too where the guess goes far. A few collinear magnetic orders are tried wherever a moment survives, and the relaxation keeps the starting symmetry unless such an order lowers it. All this is at 0 K, for perfectly ordered crystals, without zero-point energy, spin–orbit coupling or a Hubbard U. VASP gives the energies, forces and stresses, and our own optimiser moves the atoms and the cell, with the stress corrected for the finite cutoff.", "caveats": ["Spin–orbit coupling, which is left out, may narrow or close this gap. In our tests on 202 insulators with thallium, pooled over methods from PBE and r²SCAN to hybrids and G₀W₀, it took 0.15 eV off the gap in the median, and up to 1.0."]}, "structure": {"cell": {"a": 10.056, "c": 7.182}, "sites": [["Tl", "9b", 0.1294, 0.8706, 0], ["As", "3a", 0, 0, 0.5928], ["Se", "9b", 0.1258, 0.8742, 0.4437]], "relaxed_in": "optB88-vdW", "starting_structure": "a calculated one from the Materials Project", "before_relaxation": {"space_group": "R3m", "cell": {"a": 10.11, "c": 7.133}, "sites": [["Tl", "9b", 0.1321, 0.8679, 0], ["As", "3a", 0, 0, 0.5914], ["Se", "9b", 0.1235, 0.8765, 0.4455]]}}, "values": {"volume_Å3_per_atom": 29.95, "density_g_per_cm3": 7.33, "formation_energy_eV_per_atom": -0.323, "band_gap_eV": 0.66, "least_direct_gap_eV": 0.66, "magnetic_order": "none"}, "notes_on_the_results": {"notes": ["Relaxed Tl₃AsSe₃: space group R3m, 7 atoms in the primitive cell, 29.95 Å³ per atom, 7.33 g/cm³", "Neighbours: Tl has 5 Se (1 at 3.19, 2 at 3.20 and 2 at 3.54 Å) [1 more Se at 4.00 Å]. As has 3 Se at 2.44 Å [AsSe₃ trigonal pyramid]. Se has 1 As at 2.44 Å and 5 Tl (1 at 3.19, 2 at 3.20 and 2 at 3.54 Å). The shortest Tl–As distance is 3.69 Å and Tl–Tl 3.90 Å.", "Formation energy: −0.323 eV per atom, from hcp Tl (space group P6_3/mmc), grey As (space group R-3m) and trigonal Se (space group P3_121).", "Magnetism: no moments survive from a start with parallel spins.", "Band gap (optB88-vdW): 0.66 eV, direct, at the zone-boundary point k = (0, 1, 0.5). Spin–orbit coupling, which is left out, may narrow or close this gap. In our tests on 202 insulators with thallium, pooled over methods from PBE and r²SCAN to hybrids and G₀W₀, it took 0.15 eV off the gap in the median, and up to 1.0. Here k is in the reciprocal axes of the conventional cell."]}, "run_times": {"this_calculation": ["VASP, optB88-vdW single point (7 atoms, 3×3×3 k-mesh, spin-polarised, light settings): 33 s on 16 vCPUs (AMD EPYC).", "The learned potential PET-OMat, finite-difference Hessian to precondition DFT's relaxation, 2 runs (7 atoms): 10 to 11 s each on 4 vCPUs (AMD EPYC).", "VASP, optB88-vdW relaxation, 2 runs (7 atoms): 2.1 min (3×3×3 k-mesh, 5 steps) and 2.9 min (5×5×5 k-mesh, 4 steps) on 16 vCPUs.", "VASP, optB88-vdW single point with band energies, 2 runs (7 atoms, 5×5×5 k-mesh): 82 s (bands at 19 k-points) and 2.2 min (bands at 140 k-points) on 16 vCPUs (AMD EPYC).", "Together these used 2.5 vCPU-hours."]}}